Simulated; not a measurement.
{"formula": "CaAgVO4", "space_group": "P2_1/m", "property": "effective masses", "method": {"name": "r²SCAN without spin–orbit coupling or phonons, as the bare bands' conductivity masses, averaged over each edge's carriers at 300 K", "program": "The DFT code and BoltzTraP2 26.3.1"}, "notes": ["A carrier's mass is the harmonic mean over directions.", "The distance to the next band is the least at one k-point, among the states within 0.1 eV of the edge.", "A density-of-states mass gives the effective density of states at 300 K, and can lie under the conductivity mass where a band isn't parabolic.", "Coordinates of k are in the reciprocal axes of the conventional cell.", "The remaining notes are on the crystal's structure and ground state.", "r²SCAN puts Cu's and Ag's filled d levels too high, so such a compound's gap is typically 0.8 to 1.5 eV too narrow, and can close."], "caution": "Some of these results are doubtful; see the notes after them.", "structure": {"cell": {"a": 6.078, "b": 5.947, "c": 6.743, "beta": 86.37}, "sites": [["Ag", "2e", -0.0199, 0.25, 0.1204], ["Ca", "2e", 0.6714, 0.25, 0.577], ["V", "2e", 0.1702, 0.25, 0.649], ["O", "2e", 0.0583, 0.25, 0.4244], ["O", "2e", 0.9368, 0.25, 0.8139], ["O", "4f", 0.3438, 0.0265, 0.6649]], "relaxed_in": "r²SCAN", "starting_structure": "a calculated one from the Alexandria database"}, "values": {"electron_mass_mₑ": 5.7, "electron_masses_by_direction_mₑ": {"along b": 3.4, "at 11° from the normal to the ab plane": 6.7, "at 11° from a": 13}, "electron_density_of_states_mass_mₑ": 5.1, "effective_density_of_conduction_states_at_300_K_per_cm3": 2.9e+20, "conduction_bottom_at": "zone-boundary point k = (0.5, 0, 0)", "distance_to_the_next_conduction_band_eV": 0.0, "hole_mass_mₑ": 5.3, "hole_masses_by_direction_mₑ": {"along b": 3.0, "along c": 4.7, "normal to the bc plane": 34}, "hole_density_of_states_mass_mₑ": 8.6, "effective_density_of_valence_states_at_300_K_per_cm3": 6.4e+20, "valence_top_at": "near k = (0.5, 0.32, 0)", "distance_to_the_next_valence_band_eV": 0.0}, "ground_state": {"method": "r²SCAN", "program": "dft", "energy_above_hull_meV_per_atom": 88, "magnetic_order": "none"}, "notes_on_the_results": {"notes": ["The remaining notes are on the crystal's structure and ground state.", "The crystal lies 88 meV per atom above another structure of this formula, in space group Pnma."], "on_the_method": {"known_error": "We have no test on bands as narrow as its electrons' and holes', whose masses depend strongly on the functional, and whose real carriers often hop as small polarons."}}, "run_times": {"this_property": ["r²SCAN single point with band energies, 6 runs (14 atoms, 40 k-points): from 9 s (bands at 66 k-points) to 23 s (bands at 320 k-points) on 16 vCPUs (AMD EPYC), summing to 81 s.", "r²SCAN single point with band energies (14 atoms, 40 k-points, bands at 1 k-point): 14 s on 4 vCPUs (AMD EPYC).", "BoltzTraP2, band interpolation and Boltzmann transport (14 atoms, 7 bands, 680 irreducible k-points): 36 s on 4 vCPUs (AMD EPYC).", "Together these used 25 vCPU-minutes."]}}